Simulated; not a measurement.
{"formula": "Ca3SnCl8", "space_group": "R-3m", "property": "relaxed structure and formation energy", "method": {"name": "r²SCAN+rVV10", "program": "dft", "known_error": "On layered crystals in our tests, it missed measured formation enthalpies by 0.08 eV per atom and volumes by 1.9% on average. Its competing phases and elements may have used any of our builds. Put on one zero, their energies agreed within 0.13 meV per atom in nine of ten, but about one magnetic run in fifty ended in another state."}, "notes": ["A learned potential took the relaxation's first steps, and DFT finished it. No distortion of lower symmetry was looked for, except any that an order of spins or orbitals brings, so the crystal may be unstable against one.", "The values with spin–orbit coupling rest on a further run, with no atom moved. All the others leave it out.", "The hull is built from a list of measured and predicted phases of these elements, in the same method. Most of those were relaxed by a learned potential and then loosely by DFT, which in a few left the potential's cell as it was.", "A label such as Cl1 counts that element's sites, in the structure's order.", "The formation energy is relative to fcc Ca, grey Sn and Cl₂ molecules.", "Our list of phases has no other structure of this formula, so none was compared.", "The gap of a halide in r²SCAN+rVV10 is typically 25 to 35% too narrow, by our tests."], "values": {"formation_energy_eV_per_atom": -2.369, "energy_above_hull_meV_per_atom": 41, "cohesive_energy_eV_per_atom": 4.09, "band_gap_eV": 3.76, "gap_is_direct": false, "least_direct_gap_eV": 4.06, "density_g_per_cm3": 2.61, "volume_Å3_per_atom": 27.74, "magnetic_order": "none", "formation_energy_with_spin_orbit_eV_per_atom": -2.366, "band_gap_with_spin_orbit_eV": 3.69, "least_direct_gap_with_spin_orbit_eV": 4.01, "dimensions_of_bonding": 2, "is_polar": false, "nearest_neighbours_Å": {"Ca–Cl": 2.74, "Sn–Cl": 2.84}, "neighbours": {"Ca": "6 Cl (4 at 2.74 and 2 at 2.77 Å) [CaCl₆ octahedron, angles 82 to 98°]", "Sn": "6 Cl at 2.84 Å [SnCl₆ octahedron, angles 82 to 98°]", "Cl1": "3 Ca at 2.77 Å", "Cl2": "2 Ca at 2.74 Å and 1 Sn at 2.84 Å"}, "lowest_mixture_of_other_formulas": [{"formula": "CaCl2", "space_group": "Pbca", "share_of_atoms": 0.75, "formation_energy_eV_per_atom": -2.808, "structure_is_by_analogy": true}, {"formula": "SnCl2", "space_group": "Pnma", "share_of_atoms": 0.25, "formation_energy_eV_per_atom": -1.218, "structure_is_from": "the Materials Project"}], "energy_above_that_mixture_meV_per_atom": 41}, "structure": {"cell": {"a": 8.319, "c": 16.659}, "sites": [["Ca", "9d", 0.5, 0, 0.5], ["Sn", "3b", 0, 0, 0.5], ["Cl", "6c", 0, 0, 0.2492], ["Cl", "18h", 0.1615, 0.8385, 0.0835]], "relaxed_in": "r²SCAN+rVV10", "before_relaxation": {"source": "a calculated one from the Alexandria database", "space_group": "R-3m", "cell": {"a": 8.37, "c": 18.998}, "sites": [["Ca", "9d", 0.5, 0, 0.5], ["Sn", "3b", 0, 0, 0.5], ["Cl", "6c", 0, 0, 0.2397], ["Cl", "18h", 0.1615, 0.8385, 0.092]]}}, "notes_on_the_results": {"notes": ["Through its 6 Cl, Ca shares edges with 4 Ca and 2 Sn. Through its 6 Cl, Sn shares edges with 6 Ca.", "The strongest bonds, judged by their lengths, form layers, and the shortest contact between those is Cl–Cl at 3.63 Å.", "The CaCl₂ in the mixture lies 10 meV per atom below a measured form, which is in space group Pnnm (COD 1011280).", "No moments survive from a start with parallel spins.", "The band gap is indirect, from the zone-boundary point k = (0, 0.5, 1) to a point near k = (0, 0, 0.57). The least direct gap lies at the zone-boundary point k = (0, 0, 1.5). Here k is in the reciprocal axes of the conventional cell."]}, "run_times": {"relaxation_and_ground_state": ["The learned potential PET-MAD, first guess at the structure, which DFT may not use (12 atoms): 14 s on 4 vCPUs (AMD EPYC).", "r²SCAN+rVV10 single point, 2 runs (12 atoms, 3×3×3 k-mesh): 9 s and 19 s (spin-polarised) on 4 vCPUs (Intel Xeon).", "r²SCAN+rVV10 relaxation (12 atoms, 3×3×3 k-mesh, 6 steps): 10 s on 4 vCPUs (Intel Xeon).", "r²SCAN+rVV10 relaxation (12 atoms, 5×5×5 k-mesh, 2 steps): 6 s on 16 vCPUs (Intel Xeon).", "r²SCAN+rVV10 single point with band energies (12 atoms, 3×3×3 k-mesh, bands at 43 k-points): 6 s on 16 vCPUs (AMD EPYC).", "r²SCAN+rVV10 single point with band energies (12 atoms, 3×3×3 k-mesh, bands at 35 k-points): 17 s on 4 vCPUs (Intel Xeon).", "r²SCAN+rVV10+SOC single point with band energies (12 atoms, 3×3×3 k-mesh, bands at 10 k-points): 9 s on 16 vCPUs (Intel Xeon).", "Together these used 10 vCPU-minutes."]}}